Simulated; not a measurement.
{"material": "amorphous Al₆₃Si₃₁Ca₆ oxynitride with 49% N", "family": "silicate glasses and oxynitrides", "design": {"base": "Al", "second": "Ca", "second_percent": 6, "third": "Si", "third_percent": 31, "fourth": null, "fourth_percent": 0, "nitrogen": 49}, "nominal_atomic_percent": {"Al": 27.33, "Ca": 2.6, "N": 27.74, "O": 28.88, "Si": 13.45}, "method": "One cell of this glass, which learned potentials quenched from the melt and DFT then relaxed. One cell's values scatter about the glass's. Springs kept the hot anions from pairing. So fast a quench leaves more disorder than a real glass has, and the composition may really crystallise or unmix. VASP then calculated the cells in r²SCAN+rVV10 at one k-point, without spin. A cell counts as relaxed if no force is over 0.15 eV/Å. A learned potential proposes how the ions follow a strain or a field, and directions in which it slides are pinned. That can leave one cell's modulus a fifth too high. The moduli are Voigt's averages, an upper bound. Neighbours are counted within 1.32 times the cation's usual distance to its three nearest anions, and their means are over the cations. The mean bond length averages each kind of bond's median. The formation energy is from the elements' crystals and molecules, whose runs had their own cutoff and k-meshes, with no correction. The electrons' responses are plain r²SCAN's. The spectrum is of independent electrons on a finer mesh, with the empty bands raised by HSE06's shift. Tauc's line is fitted where α is 30,000 to 200,000 per cm, and no gap is given where it ends well below the cells' lowest transitions. The index is at 633 nm, from ε∞ in a finite field, with that spectrum's dispersion.", "check_against_measurements": {"summary": "Against measurements on dense films and bulk glasses of oxides and oxynitrides, this method's mean error, and its root-mean-square error in a change, were: density 1% low and 5% (45 cases); Young's modulus 18% low and 21% (29 cases); index 1% high and 3% (34 cases); dielectric constant κ 3% low and 37% (76 cases); Tauc gap 13% low and 23% (31 cases, and 1 with no value). Over amorphous materials of all sorts, they were 1% high and 2% for 50 bond lengths, and 1% high and 13% for 53 coordination numbers. No formation energy or thermal conductivity was compared.", "properties": {"density": {"bar": "met", "least_change_taken_as_resolved": "12%"}, "Young's modulus": {"bar": "missed, with an error in a change of 21% (23% among films), against a bar of 11% and 64% for predicting no change", "least_change_taken_as_resolved": "26%"}, "refractive index": {"bar": "missed, with an error in a change of 4.1% among films, against a bar of 3.5% and 19% for predicting no change", "least_change_taken_as_resolved": "7%"}, "dielectric constant κ": {"bar": "missed, with an error in a change of 37% (45% among films), against a bar of 15% and 90% for predicting no change", "least_change_taken_as_resolved": "57%"}, "Tauc gap": {"bar": "missed, with an error in a change of 23%, against a bar of 9% and 39% for predicting no change", "least_change_taken_as_resolved": "26%"}, "mean bond length": {"bar": "missed, with an error in a change of 2.7% among films, against a bar of 2% and 22% for predicting no change", "least_change_taken_as_resolved": "4%"}, "mean coordination number": {"bar": "missed, with an error in a change of 13% (15% among films), against a bar of 10% and 69% for predicting no change", "least_change_taken_as_resolved": "17%"}}}, "atoms_in_the_cell": {"Al": 26, "Ca": 3, "N": 28, "O": 28, "Si": 14}, "density_g_per_cm3": 3.012, "youngs_modulus_gpa": 180.569, "mean_coordination": 4.279, "mean_bond_length_angstrom": 1.868, "formation_energy_ev_per_atom": -2.184, "static_dielectric_constant": 8.542, "refractive_index": 1.851, "tauc_gap_ev": 4.727, "bulk_modulus_gpa": 117.544, "shear_modulus_gpa": 72.578, "electronic_dielectric_constant": 3.345, "hse06_gap_between_levels_at_gamma_ev": 4.302, "failures": [], "structure_from_the_learned_potential": {"cubic_cell_side_angstrom": 10.452, "positions_angstrom": {"Al": [[5.347, 1.849, 10.288], [8.183, 7.226, 4.899], [9.131, 4.399, 5.307], [3.68, 9.785, 9.296], [1.894, 0.16, 0.5], [0.579, 6.078, 3.203], [8.407, 9.86, 9.914], [5.946, 9.594, 3.949], [5.662, 3.837, 1.457], [7.118, 1.11, 2.1], [3.338, 8.791, 2.11], [9.317, 5.022, 8.629], [4.402, 8.234, 6.373], [5.3, 0.222, 6.872], [1.474, 8.296, 5.358], [5.777, 6.972, 2.615], [3.569, 5.328, 2.855], [5.698, 9.535, 0.89], [5.189, 2.895, 6.442], [3.946, 1.301, 2.565], [2.898, 5.751, 5.316], [6.589, 5.727, 6.871], [6.116, 4.383, 8.96], [1.47, 3.29, 3.671], [7.969, 0.818, 7.415], [0.08, 9.019, 2.648]], "Ca": [[3.679, 6.612, 10.448], [0.695, 0.206, 7.407], [8.526, 4.537, 2.242]], "N": [[8.471, 2.136, 1.488], [10.022, 6.69, 9.129], [0.165, 5.77, 1.372], [2.017, 5.078, 3.725], [6.278, 5.133, 2.639], [2.553, 1.787, 3.774], [2.357, 0.534, 9.123], [3.04, 7.496, 5.539], [8.312, 1.183, 9.174], [0.375, 3.162, 2.136], [6.642, 1.729, 6.537], [3.064, 8.877, 0.283], [4.783, 9.955, 2.538], [1.837, 9.818, 2.461], [5.648, 3.069, 4.625], [5.781, 7.307, 7.088], [7.307, 0.581, 3.954], [5.835, 7.757, 1.028], [6.653, 3.23, 10.242], [10.187, 0.592, 3.367], [7.359, 8.301, 9.336], [7.302, 5.401, 5.247], [1.491, 2.461, 7.525], [3.892, 4.376, 1.329], [5.508, 2.007, 1.781], [8.459, 7.602, 6.793], [3.969, 2.841, 9.423], [9.474, 3.835, 10.075]], "O": [[9.041, 8.864, 4.132], [0.197, 0.704, 0.715], [4.104, 1.638, 7.121], [3.872, 7.057, 2.523], [7.612, 5.036, 8.181], [9.125, 0.458, 6.051], [5.365, 4.396, 7.325], [0.614, 8.18, 6.885], [9.678, 9.358, 8.688], [9.862, 8.366, 1.115], [9.938, 4.475, 7.017], [5.201, 0.131, 9.948], [6.625, 7.891, 3.907], [4.209, 9.438, 7.688], [0.391, 3.441, 5.113], [5.042, 9.706, 5.411], [7.388, 10.144, 1.042], [8.149, 6.355, 0.613], [1.462, 10.068, 5.207], [9.499, 5.808, 4.151], [2.186, 4.852, 6.584], [4.499, 5.351, 4.496], [1.718, 3.986, 10.313], [8.353, 2.986, 4.53], [6.878, 9.844, 7.343], [2.869, 1.721, 1.102], [5.76, 5.896, 9.776], [0.818, 7.737, 3.712]], "Si": [[8.304, 2.538, 10.232], [9.743, 6.896, 0.376], [3.069, 3.234, 0.373], [9.815, 7.905, 7.88], [6.817, 7.064, 10.338], [6.033, 4.696, 4.29], [1.557, 0.427, 3.798], [2.868, 1.945, 8.321], [10.051, 1.634, 1.908], [7.033, 2.097, 4.899], [8.939, 0.028, 4.479], [7.075, 8.225, 7.653], [1.023, 3.748, 6.646], [0.341, 4.152, 0.708]]}}, "structure_relaxed_by_dft": {"cubic_cell_side_angstrom": 10.425, "positions_angstrom": {"Al": [[5.337, 1.832, 10.254], [8.169, 7.207, 4.882], [9.1, 4.395, 5.284], [3.651, 9.747, 9.271], [1.877, 0.146, 0.505], [0.585, 6.072, 3.191], [8.41, 9.825, 9.904], [5.92, 9.564, 3.934], [5.653, 3.822, 1.445], [7.097, 1.112, 2.097], [3.311, 8.761, 2.104], [9.289, 5.009, 8.607], [4.395, 8.219, 6.354], [5.28, 0.222, 6.863], [1.478, 8.281, 5.341], [5.757, 6.947, 2.612], [3.557, 5.313, 2.842], [5.695, 9.506, 0.891], [5.155, 2.883, 6.41], [3.937, 1.297, 2.557], [2.903, 5.739, 5.309], [6.574, 5.703, 6.845], [6.087, 4.363, 8.93], [1.466, 3.287, 3.664], [7.946, 0.804, 7.405], [0.064, 9.006, 2.654]], "Ca": [[3.696, 6.606, 10.419], [0.69, 0.202, 7.404], [8.515, 4.541, 2.208]], "N": [[8.442, 2.144, 1.491], [9.997, 6.67, 9.103], [0.187, 5.77, 1.361], [2.013, 5.07, 3.726], [6.269, 5.118, 2.623], [2.56, 1.796, 3.776], [2.34, 0.537, 9.107], [3.042, 7.484, 5.512], [8.296, 1.171, 9.157], [0.374, 3.166, 2.13], [6.615, 1.724, 6.533], [3.023, 8.841, 0.278], [4.76, 9.923, 2.526], [1.824, 9.802, 2.457], [5.631, 3.049, 4.599], [5.767, 7.282, 7.065], [7.282, 0.575, 3.943], [5.816, 7.732, 1.027], [6.64, 3.212, 10.204], [10.156, 0.612, 3.365], [7.351, 8.274, 9.316], [7.292, 5.379, 5.224], [1.468, 2.452, 7.513], [3.879, 4.354, 1.331], [5.491, 1.997, 1.766], [8.444, 7.579, 6.77], [3.969, 2.833, 9.392], [9.449, 3.831, 10.059]], "O": [[9.024, 8.844, 4.112], [0.182, 0.705, 0.71], [4.079, 1.628, 7.095], [3.855, 7.035, 2.502], [7.589, 5.009, 8.154], [9.098, 0.452, 6.039], [5.346, 4.377, 7.294], [0.623, 8.155, 6.863], [9.66, 9.33, 8.662], [9.818, 8.365, 1.107], [9.91, 4.481, 6.993], [5.178, 0.115, 9.927], [6.607, 7.87, 3.897], [4.192, 9.409, 7.671], [0.386, 3.43, 5.097], [5.028, 9.69, 5.396], [7.378, 10.117, 1.045], [8.135, 6.336, 0.625], [1.454, 10.051, 5.201], [9.474, 5.801, 4.126], [2.182, 4.847, 6.58], [4.496, 5.337, 4.481], [1.716, 3.969, 10.268], [8.334, 2.968, 4.535], [6.856, 9.814, 7.33], [2.853, 1.709, 1.099], [5.753, 5.868, 9.762], [0.82, 7.724, 3.704]], "Si": [[8.285, 2.531, 10.205], [9.725, 6.887, 0.37], [3.063, 3.219, 0.364], [9.797, 7.876, 7.856], [6.804, 7.043, 10.319], [6.025, 4.676, 4.271], [1.559, 0.438, 3.794], [2.853, 1.942, 8.301], [10.02, 1.642, 1.906], [7.013, 2.082, 4.896], [8.915, 0.037, 4.466], [7.061, 8.195, 7.634], [1.01, 3.743, 6.628], [0.352, 4.151, 0.7]]}}, "run_times": ["melt and quench on the learned potential PET-MAD-S 1.6 (with VASP's single points, to correct its pressure), 6 runs (99 to 102 atoms): 6,144 to 6,447 s each on 4 vCPUs (AMD EPYC).", "r²SCAN+rVV10 relaxation in VASP, 6 runs (99 to 102 atoms): 198 to 460 s each on 16 vCPUs (AMD EPYC).", "r²SCAN response to a field in VASP, 4 runs (99 to 102 atoms): 725 to 1,109 s each on 16 vCPUs (AMD EPYC).", "r²SCAN+rVV10 force constants in VASP, 4 runs (99 to 102 atoms): 398 to 531 s each on 16 vCPUs (AMD EPYC).", "r²SCAN+rVV10 elastic constants in VASP, 6 runs (99 to 102 atoms): 427 to 1,026 s each on 16 vCPUs (AMD EPYC, Intel Xeon).", "HSE06 levels in VASP, 4 runs (99 to 102 atoms): 128 to 185 s each on 16 vCPUs (AMD EPYC, Intel Xeon).", "r²SCAN optical spectrum in VASP, 4 runs (99 to 102 atoms): 364 to 415 s each on 16 vCPUs (AMD EPYC)."]}